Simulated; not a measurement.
{"formula": "BN", "space_group": "P-6m2", "property": "phonon spectrum", "method": {"name": "harmonic phonons by finite displacements in r²SCAN+rVV10", "program": "The DFT code for the forces and phonopy 4.13 for the interpolation, with our own scripts for the force constants and sums", "known_error": "In our tests of r²SCAN on insulators without moments, the highest optical frequency at Γ, without any longitudinal shift, was typically 1.3% from the measured one (91 crystals) and the entropy at 298 K 1.2% (62), with nine in ten within about 6 and 4%, but one soft polar mode was 30% too low."}, "notes": ["The force constants are from frozen waves at 14 distinct wavevectors, on a superlattice that is at least 13 Å across.", "The LO–TO splitting is from Born charges and ε∞ found by perturbation theory with r²SCAN.", "The optical frequencies at Γ are without the shift of the longitudinal modes.", "The sums over the modes are given whether or not the crystal survives to each temperature, and leave out anharmonicity and thermal expansion.", "An instability between the calculated wavevectors could be missed, as could a weak one to a uniform strain.", "The Debye temperature is that of a Debye spectrum with the same mean frequency, and can lie far from the usual one, which rests on the sound waves.", "The dispersion's lines are in the reciprocal axes of the conventional cell, and run from Γ up to the wave that doubles the primitive cell. A point with * is interpolated, which is least sure for the lowest branches, and can make a real mode imaginary. At ζ = 0 the longitudinal modes have their shift for that direction.", "The remaining notes are on the crystal's structure and ground state.", "The gap in r²SCAN+rVV10 is typically 20 to 30% too narrow, by our tests."], "structure": {"cell": {"a": 2.5, "c": 6.508}, "sites": [["B", "1a", 0, 0, 0], ["B", "1d", "1/3", "2/3", 0.5], ["N", "1b", 0, 0, 0.5], ["N", "1e", "2/3", "1/3", 0]], "relaxed_in": "r²SCAN+rVV10", "starting_structure": "a calculated one from the Alexandria database"}, "values": {"has_imaginary_modes": false, "highest_frequency_cm-1": 1622, "optical_frequencies_at_gamma_cm-1": [54, 54, 132, 764, 821, 1372, 1372, 1375, 1375], "highest_longitudinal_frequency_at_gamma_cm-1": 1622, "frequencies_at_zone_boundary_cm-1": {"A": [38, 38, 39, 39, 93, 94, 824, 824, 1372, 1372, 1375, 1375], "M": [310, 330, 560, 563, 624, 646, 1175, 1177, 1267, 1269, 1304, 1323], "L": [321, 321, 561, 562, 633, 638, 1176, 1176, 1268, 1268, 1313, 1314]}, "dispersion_cm-1": {"(ζ, 0, 0)": {"ζ = 0": [0, 0, 0, 54, 54, 132, 764, 821, 1371, 1375, 1375, 1622], "ζ = 1/8*": [44, 133, 228, 236, 378, 381, 753, 807, 1354, 1358, 1447, 1602], "ζ = 1/4*": [131, 171, 416, 420, 718, 718, 722, 767, 1313, 1316, 1480, 1542], "ζ = 3/8*": [244, 265, 522, 527, 661, 697, 1003, 1009, 1281, 1283, 1401, 1434], "ζ = 1/2": [310, 330, 560, 563, 624, 646, 1175, 1177, 1267, 1269, 1304, 1323]}, "(ζ, ζ, 0)": {"ζ = 0": [0, 0, 0, 54, 54, 132, 764, 821, 1371, 1375, 1375, 1622], "ζ = 1/6": [162, 191, 533, 536, 701, 747, 769, 771, 1304, 1306, 1455, 1506], "ζ = 1/4*": [280, 287, 630, 658, 756, 758, 991, 993, 1280, 1280, 1327, 1347], "ζ = 1/3": [324, 328, 598, 605, 890, 891, 1075, 1077, 1195, 1197, 1286, 1289], "ζ = 1/2": [310, 330, 560, 563, 624, 646, 1175, 1177, 1267, 1269, 1304, 1323]}, "(0, 0, ζ)": {"ζ = 0": [0, 0, 0, 54, 54, 132, 821, 828, 1371, 1371, 1375, 1375], "ζ = 1/8*": [11, 11, 26, 53, 53, 130, 821, 828, 1372, 1372, 1375, 1375], "ζ = 1/4*": [21, 21, 50, 50, 51, 122, 822, 827, 1372, 1372, 1375, 1375], "ζ = 3/8*": [30, 30, 45, 45, 74, 110, 823, 825, 1372, 1372, 1375, 1375], "ζ = 1/2": [38, 38, 39, 39, 93, 94, 824, 824, 1372, 1372, 1375, 1375]}}, "density_of_states": {"bin_width_cm-1": 100, "percent_of_modes": [1, 6, 7, 6, 3, 6, 14, 10, 4, 3, 4, 3, 14, 11, 6, 3, 0]}, "mean_frequency_cm-1": 841, "mean_frequency_by_element_cm-1": {"B": 908, "N": 774}, "debye_temperature_of_the_mean_frequency_K": 1614, "widest_gap_cm-1": 18, "branch_groups": [{"branches": 8, "range_cm-1": [0, 1177], "kinetic_energy_percent": {"N": 56, "B": 44}}, {"branches": 4, "range_cm-1": [1195, 1622], "kinetic_energy_percent": {"B": 61, "N": 39}}], "zero_point_energy_meV_per_atom": 156.4, "vibrational_free_energy_meV_per_atom": {"50 K": 156, "100 K": 156, "200 K": 153, "298 K": 148, "600 K": 110, "1000 K": 19}, "vibrational_entropy_J_per_K_mol_atoms": {"50 K": 0.3, "100 K": 1.3, "200 K": 4.0, "298 K": 7.2, "600 K": 16.7, "1000 K": 26.8}, "isochoric_heat_capacity_J_per_K_mol_atoms": {"50 K": 0.7, "100 K": 2.4, "200 K": 6.1, "298 K": 9.7, "600 K": 17.5, "1000 K": 21.6}, "isochoric_specific_heat_at_298_K_J_per_g_K": 0.781, "mean_on_site_force_constant_N_per_m": {"B": 633, "N": 656}, "rms_displacement_along_one_axis_at_298_K_Å": {"B": 0.08, "N": 0.084}, "rms_displacement_along_one_axis_at_0_K_Å": {"B": 0.052, "N": 0.052}, "rms_displacement_by_axis_at_298_K_Å": {"B": {"c": 0.117, "perpendicular to c": 0.052}, "N": {"c": 0.128, "perpendicular to c": 0.049}}}, "measured": ["Measured on BN (zincblende, F-43m): Debye temperature 1700 K.", "Measured on BN (cubic, zinc blende, F-43m): Debye temperature 1730 K.", "Measured on BN (F-43m): Debye temperature 1860 K (calorimetric, T→0 limit from published cryogenic heat capacities).", "Measured on BN (hexagonal, P63/mmc): heat capacity 20.01 J/(mol K) (298 K).", "Measured on BN (phase not stated): heat capacity 19.72 J/(mol K) (298 K).", "Measured on BN (phase not stated): heat capacity 19.71 J/(mol K) (298 K).", "Measured on BN (hexagonal, AA' stacking, P63/mmc): highest zone-centre phonon 1366 cm⁻¹ (Raman spectroscopy).", "Measured on BN (hexagonal layered (h-BN), P63/mmc): highest zone-centre phonon 1365 cm⁻¹ (powder, Raman spectroscopy).", "Measured on BN (α, hexagonal, P63/mmc): standard entropy 15 J/(mol K), or 7.5 J/(K·mol of atoms).", "Measured on BN (hexagonal, P63/mmc): standard entropy 14.8 J/(mol K), or 7.4 J/(K·mol of atoms) (298 K).", "Measured on BN (phase not stated): standard entropy 14.8 J/(mol K), or 7.4 J/(K·mol of atoms) (298 K).", "Measured on BN (cubic, zinc blende, F-43m): zone-centre LO phonon 1305 cm⁻¹ (298 K, Raman scattering).", "Measured on BN (cubic, F-43m): zone-centre LO phonon 1305 cm⁻¹ (zero-pressure intercept of linear pressure fit, Raman spectroscopy)."], "ground_state": {"method": "r²SCAN+rVV10", "program": "dft", "energy_above_hull_meV_per_atom": 0, "magnetic_order": "none"}, "notes_on_the_results": {"notes": ["The zone's boundary is listed only where a wave doubles the cell. The softest mode there has 56% of its kinetic energy on N and 44% on B, and moves the atoms mostly perpendicular to c."]}, "run_times": {"this_property": ["r²SCAN+rVV10 single point, 32 runs: from 6 s (4 atoms, 432 k-points) to 14 s (12 atoms, 144 k-points) on 4 vCPUs, summing to 5.4 min.", "r²SCAN+rVV10 single point, 35 runs (24 atoms, 72 k-points): 5 to 12 s each on 16 vCPUs (AMD EPYC), summing to 4.3 min.", "r²SCAN DFPT permittivity and Born charges with their ground state (4 atoms, 324 k-points, further k-points of its own for the field's response): 8 s on 4 vCPUs (AMD EPYC).", "phonopy, phonon spectrum and thermal properties from given force constants (4 atoms): 2 s on 4 vCPUs (AMD EPYC).", "phonopy, phonon density of states from given force constants (4 atoms): 2 s on 4 vCPUs (AMD EPYC).", "phonopy, phonon dispersion from given force constants (4 atoms): 2 s on 4 vCPUs (AMD EPYC).", "Together these used 91 vCPU-minutes."]}}